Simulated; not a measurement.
{"material": "amorphous SiO₂/largely crystalline HfO₂ with an oxide layer of 75% Ga and 25% Be", "family": "dipole layers between amorphous silica and largely crystalline hafnia", "design": {"dopant": "Be", "codopant": "Ga", "share": 75}, "added_cations_1e14_per_cm2": {"Be": 1.81, "Ga": 5.44}, "method": "Learned potentials made this structure. NEP89 quenched the two films, and PET-MAD relaxed them, and then, with every mass set to 25 u, melted the middle of the stack at 5000 K, held it at 3200 K for 4.5 ps, cooled it to 1400 K in 9 ps and then to 100 K, and relaxed it. r²SCAN at 500 eV (PAW, Γ point, dipole correction) then relaxed it for up to 12 steps, towards 0.12 eV/Å. Atoms tagged 0 stayed where the potentials put them, and those tagged 2 moved as one body. The undoped stacks' and crystalline oxides' values were calculated beforehand in the DFT code, with the same PAW files. A threshold shift is the vacuum step of a blank, which is the same stack with a layer of HfO₂, less this stack's.", "check_against_measurements": "This method missed its check: for six elements, differences between mean shifts were 0.32 V off, where 0.25 was allowed and predicting no change gives 0.44. That supports a large change's direction, and not its size. The other quantities are unchecked. No measured shift was compared for Be. No measured shift was compared for Ga.", "limits": "There is no silicon channel, gate metal or fixed charge, and the layer was put at the interface by hand. The potentials have no explicit long-range electrostatics. PET-MAD's energies favour large dipoles more than r²SCAN's do, so it probably exaggerates differences between layers. The slab's free faces can set its gap. The melt's height is fixed by an assumed volume for each oxide, which the added thickness mostly repeats.", "note": "This is one small glass. Its step scatters from glass to glass by 0.6 to 1.2 V, depending on the layer, so only the mean of many is a prediction. A state's shares are as the DFT code divides it among the atoms, and another division would give other shares.", "zero_of_the_shifts": "The blank only adds HfO₂ to HfO₂, which should shift nothing, yet its vacuum step lies 0.26 ± 0.05 V from that of the stack with no layer, for an unknown cause. So the zero of these shifts is unsure by about that much, and those from the blank were mostly more negative than the measured ones.", "threshold_shift_of_all_cells_V": {"mean": 0.163, "standard_error": 0.08, "cells": 128, "mean_from_the_stack_with_no_layer": 0.428}, "r2SCAN": {"vacuum_step_hafnia_less_silica_eV": -1.618, "slab_gap_eV": 3.468, "highest_filled_state_shares": {"Si": 0.04, "O": 0.93, "Hf": 0.0, "Ga": 0.0, "Be": 0.02}, "lowest_empty_state_shares": {"Si": 0.06, "O": 0.58, "Hf": 0.11, "Ga": 0.24, "Be": 0.0}, "threshold_shift_V": -0.165, "largest_force_left_eV_per_angstrom": 0.115, "dopants": {"Be": {"effective_coordination_number": 2.88, "oxygen_bond_angstrom": 1.504, "share_of_its_oxygens_on_Si": 1.0, "share_of_its_oxygens_on_Hf": 0.17}, "Ga": {"effective_coordination_number": 3.96, "oxygen_bond_angstrom": 1.851, "share_of_its_oxygens_on_Si": 0.71, "share_of_its_oxygens_on_Hf": 0.48}}, "Si_O_Si_bridges": 36, "oxygens_on_one_Si": 24, "O_O_bonds": 0}, "structure_from_the_learned_potentials": {"cell_angstrom": [10.5, 10.5, 28.0], "elements": "Si Si Si O O Si O Si O O O O O Si O Si O Si O O O Si O O Si O O O O O Si Si Si O Si Si O Si O O O O Si O Si O O O O O Si Si O O O Si Si O O O Si O O Si O O O O O O O O O O Hf O Hf Hf Hf O O Hf O O O O O O Hf Hf O Hf Hf O O Hf Hf O O Hf Hf Hf O O O Hf O Hf O Hf Hf O O O O O Hf O O Hf O O O O O O O O O O Hf O O O O O Hf O O Hf O O O Hf Ga O Ga O Be O Be Ga Ga O O Ga O O O O O O Ga", "tags": "0111111110000101010111011111001000110011111001111100000000010000100101112111222211211221122121221212212121112212111211221111212112112221212222211111111111111111111", "positions_angstrom": [[6.223, 4.49, 6.381], [6.663, 4.624, 9.353], [8.317, 2.518, 10.301], [3.63, 6.898, 13.259], [7.277, 7.497, 10.678], [0.559, 6.102, 10.493], [0.897, 5.004, 9.335], [9.921, 4.466, 12.96], [2.787, 4.366, 12.444], [4.187, 0.811, 5.73], [7.568, 8.087, 5.832], [6.368, 3.982, 7.909], [7.666, 4.291, 5.633], [3.404, 9.855, 16.638], [9.73, 7.758, 7.313], [3.232, 0.441, 11.293], [4.166, 2.169, 7.924], [6.927, 1.746, 15.33], [9.373, 4.705, 7.567], [8.6, 1.729, 11.658], [10.337, 0.547, 13.342], [10.243, 9.474, 12.858], [4.89, 8.663, 6.185], [10.066, 4.698, 14.616], [4.459, 0.588, 14.006], [5.463, 5.711, 9.69], [6.907, 10.268, 10.618], [4.168, 10.276, 12.572], [3.679, 10.112, 8.024], [10.27, 10.38, 7.041], [7.449, 0.108, 9.131], [9.988, 9.17, 8.054], [6.169, 7.696, 6.641], [6.127, 0.39, 8.206], [5.924, 7.275, 9.722], [3.943, 5.243, 13.08], [9.416, 6.224, 5.284], [9.2, 7.764, 5.778], [9.641, 3.37, 9.904], [1.762, 7.218, 10.626], [4.076, 3.509, 19.321], [8.695, 8.941, 13.04], [1.285, 8.749, 10.271], [8.571, 9.499, 8.732], [10.389, 3.931, 8.58], [4.778, 8.102, 10.505], [8.236, 1.501, 9.054], [7.964, 5.509, 9.376], [9.873, 7.114, 10.126], [4.606, 1.003, 19.251], [9.216, 4.729, 5.937], [3.746, 9.859, 6.404], [6.428, 7.874, 8.264], [5.076, 3.48, 5.775], [2.205, 9.547, 5.863], [0.645, 10.102, 5.707], [0.906, 2.618, 6.038], [0.977, 9.071, 8.675], [0.717, 1.18, 5.236], [6.917, 3.369, 10.365], [3.995, 2.358, 6.304], [5.842, 6.102, 6.343], [2.51, 2.918, 5.912], [4.596, 0.791, 8.687], [4.306, 1.016, 10.253], [0.59, 2.769, 7.658], [10.373, 3.712, 5.361], [0.146, 9.379, 11.293], [10.183, 8.895, 5.012], [3.74, 10.136, 15.057], [2.588, 9.608, 10.716], [1.356, 6.431, 15.368], [9.795, 4.753, 21.166], [2.515, 8.465, 16.45], [5.701, 2.672, 18.507], [2.984, 5.533, 16.988], [1.046, 0.618, 21.459], [6.295, 8.527, 22.555], [2.791, 3.28, 22.558], [6.295, 10.0, 21.166], [5.451, 5.022, 12.621], [1.162, 4.579, 16.283], [6.294, 2.028, 20.973], [10.326, 8.52, 17.926], [1.748, 3.539, 17.996], [4.543, 1.983, 22.931], [1.045, 1.988, 22.931], [6.017, 0.791, 14.338], [6.692, 9.837, 17.708], [9.794, 3.282, 22.558], [2.796, 10.003, 21.172], [9.902, 6.827, 18.847], [6.292, 3.279, 22.557], [0.215, 5.464, 11.984], [1.045, 7.236, 22.931], [9.798, 8.531, 22.56], [0.437, 8.278, 15.767], [2.795, 2.031, 20.972], [4.744, 9.575, 17.446], [4.544, 0.616, 21.457], [4.542, 5.865, 21.451], [7.056, 8.034, 14.873], [6.298, 7.277, 20.969], [4.463, 6.188, 19.326], [8.04, 1.984, 22.929], [10.342, 1.583, 15.285], [7.36, 9.675, 15.9], [2.777, 1.818, 18.727], [8.046, 7.234, 22.924], [1.044, 5.87, 21.455], [6.363, 6.286, 18.776], [1.041, 4.43, 22.984], [6.666, 1.508, 16.939], [1.074, 0.757, 19.339], [8.352, 4.437, 12.678], [4.543, 4.425, 22.979], [3.436, 6.848, 15.513], [9.966, 5.47, 17.171], [9.801, 2.033, 20.974], [2.795, 8.529, 22.558], [7.025, 7.867, 17.85], [5.257, 7.521, 15.569], [1.488, 2.929, 15.081], [8.218, 0.113, 18.887], [8.043, 4.426, 22.98], [8.213, 5.922, 19.384], [9.797, 10.003, 21.171], [9.077, 7.57, 15.488], [1.082, 5.946, 19.322], [6.294, 4.75, 21.166], [10.094, 0.22, 18.137], [8.439, 1.89, 14.86], [4.546, 7.232, 22.924], [2.793, 7.28, 20.971], [9.805, 7.282, 20.972], [4.251, 2.576, 17.03], [8.043, 5.865, 21.453], [2.473, 0.502, 17.218], [2.792, 4.753, 21.169], [8.044, 0.615, 21.458], [4.547, 9.673, 22.983], [8.043, 9.675, 22.983], [1.047, 9.679, 22.988], [2.878, 5.035, 18.924], [2.09, 2.824, 13.13], [2.212, 1.473, 11.915], [4.51, 8.24, 12.262], [7.279, 5.863, 14.918], [8.457, 6.721, 10.008], [10.495, 10.253, 16.067], [9.84, 1.7, 12.422], [7.418, 9.005, 11.744], [6.854, 4.555, 13.653], [3.886, 4.885, 14.728], [6.366, 4.476, 17.973], [4.402, 3.242, 15.398], [0.146, 2.985, 12.846], [3.8, 2.092, 14.007], [10.036, 1.966, 17.17], [6.158, 8.473, 13.077], [6.251, 3.248, 14.94], [0.72, 8.683, 13.855], [8.943, 5.744, 15.64]]}, "structure_after_r2SCAN": {"cell_angstrom": [10.5, 10.5, 28.0], "elements": "Si Si Si O O Si O Si O O O O O Si O Si O Si O O O Si O O Si O O O O O Si Si Si O Si Si O Si O O O O Si O Si O O O O O Si Si O O O Si Si O O O Si O O Si O O O O O O O O O O Hf O Hf Hf Hf O O Hf O O O O O O Hf Hf O Hf Hf O O Hf Hf O O Hf Hf Hf O O O Hf O Hf O Hf Hf O O O O O Hf O O Hf O O O O O O O O O O Hf O O O O O Hf O O Hf O O O Hf Ga O Ga O Be O Be Ga Ga O O Ga O O O O O O Ga", "tags": "0111111110000101010111011111001000110011111001111100000000010000100101112111222211211221122121221212212121112212111211221111212112112221212222211111111111111111111", "positions_angstrom": [[6.223, 4.49, 6.381], [6.662, 4.635, 9.349], [8.338, 2.546, 10.314], [3.85, 7.036, 13.196], [7.344, 7.504, 10.684], [0.689, 6.105, 10.445], [0.944, 5.0, 9.275], [10.185, 4.533, 12.934], [3.134, 4.458, 12.292], [4.187, 0.811, 5.73], [7.568, 8.087, 5.832], [6.368, 3.982, 7.909], [7.666, 4.291, 5.633], [3.845, 10.013, 16.573], [9.73, 7.758, 7.313], [3.336, 0.483, 11.306], [4.166, 2.169, 7.924], [7.26, 1.95, 15.141], [9.373, 4.705, 7.567], [8.677, 1.792, 11.674], [10.463, 0.596, 13.255], [10.407, 9.53, 12.8], [4.89, 8.663, 6.185], [10.384, 4.825, 14.567], [4.833, 0.733, 13.881], [5.478, 5.729, 9.711], [6.98, 10.295, 10.632], [4.353, 10.361, 12.528], [3.679, 10.112, 8.024], [10.27, 10.38, 7.041], [7.461, 0.131, 9.124], [9.988, 9.17, 8.054], [6.169, 7.696, 6.641], [6.127, 0.39, 8.206], [5.981, 7.283, 9.727], [4.221, 5.396, 12.969], [9.416, 6.224, 5.284], [9.2, 7.764, 5.778], [9.661, 3.398, 9.914], [1.862, 7.254, 10.506], [4.574, 3.783, 19.172], [8.881, 8.938, 13.023], [1.384, 8.789, 10.236], [8.571, 9.499, 8.732], [10.389, 3.931, 8.58], [4.861, 8.155, 10.497], [8.243, 1.529, 9.063], [7.953, 5.532, 9.33], [9.915, 7.034, 10.215], [5.109, 1.271, 19.089], [9.216, 4.729, 5.937], [3.746, 9.859, 6.404], [6.428, 7.874, 8.264], [5.076, 3.48, 5.775], [2.205, 9.547, 5.863], [0.645, 10.102, 5.707], [0.906, 2.618, 6.038], [0.977, 9.071, 8.675], [0.717, 1.18, 5.236], [6.941, 3.399, 10.386], [3.995, 2.358, 6.304], [5.842, 6.102, 6.343], [2.51, 2.918, 5.912], [4.596, 0.791, 8.687], [4.372, 1.067, 10.244], [0.59, 2.769, 7.658], [10.373, 3.712, 5.361], [0.21, 9.397, 11.22], [10.183, 8.895, 5.012], [4.279, 10.282, 15.021], [2.658, 9.667, 10.732], [1.682, 6.623, 15.321], [10.272, 5.093, 20.994], [2.909, 8.667, 16.317], [6.173, 2.955, 18.356], [3.382, 5.71, 16.852], [1.523, 0.958, 21.287], [6.772, 8.866, 22.384], [3.268, 3.62, 22.386], [6.772, 10.34, 20.994], [5.756, 5.289, 12.556], [1.533, 4.755, 16.214], [6.772, 2.368, 20.801], [10.779, 8.803, 17.82], [2.175, 3.771, 17.927], [5.02, 2.323, 22.759], [1.522, 2.328, 22.759], [6.403, 1.006, 14.092], [7.085, 10.121, 17.585], [10.272, 3.622, 22.386], [3.273, 10.343, 21.0], [10.365, 7.093, 18.7], [6.769, 3.619, 22.386], [0.558, 5.447, 11.955], [1.522, 7.576, 22.76], [10.275, 8.871, 22.388], [0.818, 8.498, 15.683], [3.272, 2.37, 20.801], [5.143, 9.702, 17.436], [5.022, 0.956, 21.286], [5.02, 6.205, 21.279], [7.41, 8.222, 14.844], [6.775, 7.617, 20.797], [4.93, 6.454, 19.153], [8.518, 2.324, 22.757], [10.69, 1.804, 15.084], [7.682, 9.944, 15.748], [3.256, 2.07, 18.556], [8.523, 7.573, 22.753], [1.521, 6.21, 21.283], [6.809, 6.568, 18.556], [1.518, 4.77, 22.812], [6.999, 1.723, 16.755], [1.521, 1.067, 19.173], [8.631, 4.573, 12.601], [5.02, 4.764, 22.807], [3.789, 7.02, 15.4], [10.359, 5.666, 17.098], [10.278, 2.372, 20.802], [3.273, 8.869, 22.386], [7.479, 8.144, 17.621], [5.62, 7.616, 15.554], [1.882, 3.132, 14.956], [8.664, 0.411, 18.703], [8.52, 4.766, 22.808], [8.643, 6.272, 19.226], [10.274, 10.343, 20.999], [9.441, 7.786, 15.494], [1.566, 6.252, 19.161], [6.771, 5.09, 20.994], [10.552, 0.51, 17.972], [8.779, 2.141, 14.731], [5.023, 7.571, 22.753], [3.271, 7.62, 20.799], [10.283, 7.622, 20.8], [4.632, 2.824, 16.921], [8.521, 6.205, 21.282], [2.929, 0.702, 17.098], [3.269, 5.092, 20.997], [8.522, 0.955, 21.286], [5.024, 10.013, 22.811], [8.521, 10.015, 22.812], [1.524, 10.018, 22.816], [3.343, 5.286, 18.784], [2.395, 2.972, 13.034], [2.344, 1.528, 11.944], [4.746, 8.388, 12.25], [7.678, 6.068, 14.818], [8.502, 6.671, 10.044], [10.931, 10.504, 15.921], [9.944, 1.775, 12.4], [7.598, 9.031, 11.706], [7.149, 4.784, 13.581], [4.145, 5.018, 14.602], [6.857, 4.744, 17.792], [4.701, 3.383, 15.246], [0.341, 3.011, 12.876], [4.117, 2.204, 13.883], [10.469, 2.247, 16.97], [6.367, 8.602, 13.09], [6.546, 3.442, 14.796], [0.98, 8.8, 13.74], [9.329, 5.953, 15.571]]}, "run_times": ["melt and quench of 2 cells with the learned potential PET-MAD, 64 runs (163 atoms): 2,956 to 6,486 s each on 4 vCPUs (AMD EPYC).", "r²SCAN relaxation, 128 runs (163 atoms): 114 to 1,093 s each on 16 vCPUs (AMD EPYC, Intel Xeon).", "HSE06 single point, 4 runs (163 atoms): 380 to 1,127 s each on 16 vCPUs (AMD EPYC, Intel Xeon)."]}